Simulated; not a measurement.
{"formula": "CaPt3O6", "space_group": "Cmmm", "property": "point defect", "of": {"defect": "Ca vacancy"}, "method": {"name": "HSE06 supercell at one k-point, with the atoms held where r²SCAN left them after a search in PBEsol, and corrected for its size", "program": "VASP 6.6.1, with our DFT code for the band gap and the permittivities, and pydefect 0.10.1 for the correction"}, "notes": ["Charges from +2 to −2 were calculated, in a supercell of 80 atoms whose images lie 9.7 Å apart. There, at one mean-value k-point, away from Γ, VASP relaxed 15 defect structures with PBEsol, and then, with r²SCAN, the best at each charge that the defect held. A relaxation stops, often at its first step in the second functional, once it is predicted to gain under 4 meV more in the first or 8 meV in the second, and that gain is counted. One that runs out of steps may have up to 50 meV left. The size correction (after Kumagai and Oba) uses a static permittivity of 11.8 to 18.0 by axis, from our DFT code's perturbation theory with r²SCAN. That functional gives this crystal a direct gap of only 0.31 eV, so the permittivity is a rough one, from a coarse k-mesh that avoids the points of high symmetry."], "caution": "Some of these results are doubtful; see the notes after them.", "structure": {"cell": {"a": 7.228, "b": 10.181, "c": 3.228}, "sites": [["Ca", "2a", 0, 0, 0], ["Pt", "2b", 0.5, 0, 0], ["Pt", "4f", 0.25, 0.25, 0.5], ["O", "4j", 0, 0.1625, 0.5], ["O", "8p", 0.2059, 0.3699, 0]], "relaxed_in": "r²SCAN", "starting_structure": "a calculated one, made by putting other elements into a structure from the Materials Project or the Crystallography Open Database and relaxing it with the learned potential PET-OMat"}, "values": {"host_band_gap_eV": 1.11, "stable_charges": null, "transition_levels": [{"charges": "0/-1", "above_valence_band_eV": null, "below_conduction_band_eV": null}, {"charges": "-1/-2", "above_valence_band_eV": null, "below_conduction_band_eV": null}]}, "ground_state": {"method": "r²SCAN", "program": "our DFT code", "energy_above_hull_meV_per_atom": 0, "magnetic_order": "none"}, "notes_on_the_results": {"notes": ["VASP then ran HSE06 on two of the defect's structures and on the perfect cell, with the atoms held. Those are the states that were stable in r²SCAN or might become so, and the hybrid hasn't tested any other charge. The valence-band top is the perfect cell's highest level, moved by r²SCAN's step from its k-point to the true top, and the gap of 1.1 eV is HSE06's by our DFT code. These values leave out spin–orbit coupling, which narrows the ground state's gap by 0.04 eV.", "As the Fermi level rises through the gap, the defect's charge seems to go from 0 to −1, then −2. (0/−1) isn't settled: at a charge of 0, a further hole may well be held like the one before it, but this method can't show by how much. (−1/−2) isn't settled: at a charge of −1, no state was found that holds its hole, but with a calculated band mass of 0.99 free-electron masses that would be bound too tightly for a hydrogen-like model. It isn't known whether the defect can turn positive.", "Counting from the valence-band top, the study from r²SCAN's energies, in the same gap, has (0/−1) not settled; (−1/−2) not settled. Not all of that study's levels are settled.", "At a charge of −2, its 8 nearest O (at first 2.31 to 2.50 Å away) move about 0.05 Å outwards.", "These further numbers aren't settled. By HSE06's own states, at −1 and −2, (−1/−2) lies 0.15 eV inside the valence band. The energy of so spread a hole depends on the cell. At its one k-point, the perfect crystal's highest filled level lies 0.61 eV below the valence-band top, and the hole gains up to 0.14 eV by exchange with itself.", "The study in r²SCAN has these doubts, which the hybrid hasn't tested. Two or more of the vacancy's holes can bond the anions around it in many ways, and the search began from few of those. In our tests on cations' vacancies a wider one lowered some states by over 1 eV, and changed the stable charges of 25 of 38, mostly by adding a positive one low in the gap. So at the charges that hold that many holes the energy may be too high, and a stable charge or a level may be missing or wrong.", "The remaining notes are on the crystal's structure and ground state.", "In r²SCAN, a gap as narrow as this crystal's is often half the real one, or less."], "on_the_method": {"known_error": "This sort of defect wasn't checked systematically, but donors' levels deeper than 0.1 eV were 0.3 eV from measured ones on average, and anion vacancies' 0.5 eV."}}, "run_times": {"this_property": ["Our DFT code, r²SCAN single point (10 atoms, 105 k-points): 3 s on 4 vCPUs (Intel Xeon 6975P-C).", "Our DFT code, HSE06 single point with band energies (10 atoms, 150 k-points, bands at 4 k-points): 66 s on 16 vCPUs (AMD EPYC).", "Our DFT code, r²SCAN single point with band energies (10 atoms, 150 k-points, bands at 4 k-points): 8 s on 4 vCPUs (AMD EPYC).", "Our DFT code, r²SCAN DFPT permittivity and Born charges with their ground state (10 atoms, 105 k-points): 1.8 min on 16 vCPUs (AMD EPYC).", "Our DFT code, r²SCAN DFPT Γ-point phonons with their ground state (10 atoms, 105 k-points): 8.4 min on 16 vCPUs (AMD EPYC).", "pydefect, finite-size charge corrections, 16 runs: 2 to 3 s each on 4 vCPUs, summing to 40 s.", "Its runs, timed or not, include those on the perfect crystal, and the semilocal search for the defect's structures."]}}